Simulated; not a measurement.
{"formula": "Pd4Au3In", "space_group": "I4/mmm", "property": "band gap", "method": {"name": "HSE06, without phonons or spin–orbit coupling", "program": "dft", "known_error": "In our tests HSE06 closed several narrow gaps, of up to 0.3 eV, and an optical one of 0.75 eV. A zero can also be false where the real crystal has a lower symmetry."}, "structure": {"cell": {"a": 4.227, "c": 14.701}, "sites": [["Pd", "8g", 0, 0.5, 0.1237], ["Au", "2a", 0, 0, 0], ["Au", "4e", 0, 0, 0.2491], ["In", "2b", 0, 0, 0.5]], "relaxed_in": "r²SCAN", "starting_structure": "a calculated one from the Alexandria database"}, "values": {"band_gap_eV": 0.0, "band_gap_with_spin_orbit_eV": null}, "ground_state": {"method": "r²SCAN", "program": "dft", "energy_above_hull_meV_per_atom": 0, "band_gap_eV": 0.0, "band_gap_with_spin_orbit_eV": 0.0, "magnetic_order": "none"}, "notes_on_the_results": {"notes": ["HSE06 with spin–orbit coupling wasn't run, since so plain a metal would have no gap with it either."]}, "run_times": {"this_property": ["HSE06 single point with band energies (8 atoms, 147 k-points, bands at 8 k-points): 30 s on 16 vCPUs (AMD EPYC)."]}}